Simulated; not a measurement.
{"formula": "YPSe2S2", "space_group": "P-1", "property": "infrared spectrum", "method": {"name": "r²SCAN+rVV10, from the harmonic vibrations at Γ and the Born charges, with the response to a field in r²SCAN", "program": "dft", "known_error": "In our tests of r²SCAN on 200 measured infrared and Raman lines of 41 crystals, half of the frequencies were within 1.6% and nine in ten within 7%, soft ones worst, but no intensity was compared with a measurement."}, "notes": ["By symmetry, the optical modes are 18Ag, seen in Raman spectra alone; and 15Au, seen in infrared spectra alone.", "Only a few kinds of bond are examined in naming a mode's motion, so it may also stretch others.", "The lines are at their harmonic, transverse frequencies. Stability away from Γ wasn't calculated. Intensities are areas, averaged over directions and for a mole of the formula as it's written. A relative one has the largest as 100, and is null where symmetry forbids the line. Only the main shares of the kinetic energy are given.", "The remaining notes are on the crystal's structure and ground state.", "The gap in r²SCAN+rVV10 is typically 20 to 30% too narrow, by our tests."], "caution": "Some of these results are doubtful; see the notes after them.", "values": {"infrared_active_lines": 15, "strongest_line_cm-1": 510, "its_intensity_km_per_mol": 378, "total_intensity_km_per_mol": 1628, "highest_polar_longitudinal_frequency_cm-1": 547, "lines": [{"frequency_cm-1": 46, "symmetry": "Au", "relative_intensity": 12, "raman_active": false, "kinetic_energy": "Se 43%, Y 38%, S 19%", "motion": "stretches Y–Se"}, {"frequency_cm-1": 74, "symmetry": "Au", "relative_intensity": 0, "raman_active": false, "kinetic_energy": "Se 96%", "motion": "turns PSe₂S₂ groups"}, {"frequency_cm-1": 77, "symmetry": "Ag", "relative_intensity": null, "raman_active": true, "kinetic_energy": "Se 59%, Y 28%"}, {"frequency_cm-1": 83, "symmetry": "Ag", "relative_intensity": null, "raman_active": true, "kinetic_energy": "Y 54%, Se 37%"}, {"frequency_cm-1": 86, "symmetry": "Ag", "relative_intensity": null, "raman_active": true, "kinetic_energy": "Se 49%, Y 25%", "motion": "shifts PSe₂S₂ groups"}, {"frequency_cm-1": 98, "symmetry": "Ag", "relative_intensity": null, "raman_active": true, "kinetic_energy": "Se 77%", "motion": "shifts PSe₂S₂ groups"}, {"frequency_cm-1": 104, "symmetry": "Ag", "relative_intensity": null, "raman_active": true, "kinetic_energy": "Se 49%, Y 33%"}, {"frequency_cm-1": 107, "symmetry": "Ag", "relative_intensity": null, "raman_active": true, "kinetic_energy": "Se 68%, Y 19%"}, {"frequency_cm-1": 121, "symmetry": "Au", "relative_intensity": 4, "raman_active": false, "kinetic_energy": "Se 73%", "motion": "turns PSe₂S₂ groups"}, {"frequency_cm-1": 147, "symmetry": "Au", "relative_intensity": 3, "raman_active": false, "kinetic_energy": "Se 42%, Y 35%, S 17%"}, {"frequency_cm-1": 147, "symmetry": "Ag", "relative_intensity": null, "raman_active": true, "kinetic_energy": "S 66%, P 17%", "motion": "turns PSe₂S₂ groups"}, {"frequency_cm-1": 154, "symmetry": "Ag", "relative_intensity": null, "raman_active": true, "kinetic_energy": "Se 68%, Y 16%", "motion": "stretches Y–Se"}, {"frequency_cm-1": 161, "symmetry": "Ag", "relative_intensity": null, "raman_active": true, "kinetic_energy": "Y 57%, Se 30%"}, {"frequency_cm-1": 162, "symmetry": "Au", "relative_intensity": 45, "raman_active": false, "kinetic_energy": "Y 58%, Se 33%"}, {"frequency_cm-1": 176, "symmetry": "Au", "relative_intensity": 24, "raman_active": false, "kinetic_energy": "S 43%, Y 28%, P 20%", "motion": "stretches Y–S"}, {"frequency_cm-1": 183, "symmetry": "Au", "relative_intensity": 12, "raman_active": false, "kinetic_energy": "S 80%, Se 16%", "motion": "bends PSe₂S₂ groups"}, {"frequency_cm-1": 185, "symmetry": "Au", "relative_intensity": 14, "raman_active": false, "kinetic_energy": "Se 64%, S 23%", "motion": "bends PSe₂S₂ groups"}, {"frequency_cm-1": 187, "symmetry": "Ag", "relative_intensity": null, "raman_active": true, "kinetic_energy": "Se 63%, Y 30%", "motion": "stretches Y–Se"}, {"frequency_cm-1": 209, "symmetry": "Ag", "relative_intensity": null, "raman_active": true, "kinetic_energy": "S 76%", "motion": "bends PSe₂S₂ groups"}, {"frequency_cm-1": 218, "symmetry": "Au", "relative_intensity": 13, "raman_active": false, "kinetic_energy": "S 79%", "motion": "bends PSe₂S₂ groups"}, {"frequency_cm-1": 228, "symmetry": "Ag", "relative_intensity": null, "raman_active": true, "kinetic_energy": "S 85%", "motion": "bends PSe₂S₂ groups"}, {"frequency_cm-1": 246, "symmetry": "Ag", "relative_intensity": null, "raman_active": true, "kinetic_energy": "S 76%, Se 17%", "motion": "bends PSe₂S₂ groups"}, {"frequency_cm-1": 248, "symmetry": "Au", "relative_intensity": 40, "raman_active": false, "kinetic_energy": "S 60%, Y 22%, Se 16%", "motion": "bends PSe₂S₂ groups"}, {"frequency_cm-1": 258, "symmetry": "Ag", "relative_intensity": null, "raman_active": true, "kinetic_energy": "S 70%, Se 24%", "motion": "bends PSe₂S₂ groups"}, {"frequency_cm-1": 265, "symmetry": "Au", "relative_intensity": 12, "raman_active": false, "kinetic_energy": "S 58%, Se 33%", "motion": "bends PSe₂S₂ groups"}, {"frequency_cm-1": 338, "symmetry": "Ag", "relative_intensity": null, "raman_active": true, "kinetic_energy": "S 68%, P 17%", "motion": "stretches P–Se symmetrically"}, {"frequency_cm-1": 339, "symmetry": "Au", "relative_intensity": 14, "raman_active": false, "kinetic_energy": "S 68%, P 18%", "motion": "stretches P–Se symmetrically"}, {"frequency_cm-1": 458, "symmetry": "Ag", "relative_intensity": null, "raman_active": true, "kinetic_energy": "P 77%, Se 16%", "motion": "stretches P–Se antisymmetrically"}, {"frequency_cm-1": 467, "symmetry": "Au", "relative_intensity": 42, "raman_active": false, "kinetic_energy": "P 77%", "motion": "stretches P–Se antisymmetrically"}, {"frequency_cm-1": 510, "symmetry": "Au", "relative_intensity": 100, "raman_active": false, "kinetic_energy": "P 61%, S 39%", "motion": "stretches P–S antisymmetrically"}, {"frequency_cm-1": 519, "symmetry": "Ag", "relative_intensity": null, "raman_active": true, "kinetic_energy": "P 59%, S 40%", "motion": "stretches P–S antisymmetrically"}, {"frequency_cm-1": 526, "symmetry": "Au", "relative_intensity": 95, "raman_active": false, "kinetic_energy": "P 62%, S 35%", "motion": "stretches P–S symmetrically"}, {"frequency_cm-1": 535, "symmetry": "Ag", "relative_intensity": null, "raman_active": true, "kinetic_energy": "P 66%, S 30%", "motion": "stretches P–S symmetrically"}]}, "structure": {"cell": {"a": 6.489, "b": 6.548, "c": 7.028, "alpha": 88.51, "beta": 87.02, "gamma": 86.55}, "sites": [["Y", "2i", 0.2037, 0.2248, 0.0611], ["P", "2i", 0.2966, 0.7519, 0.7941], ["Se", "2i", 0.3724, 0.7629, 0.0995], ["Se", "2i", 0.4293, 0.2584, 0.393], ["S", "2i", 0.0972, 0.0034, 0.746], ["S", "2i", 0.1081, 0.5135, 0.7616]], "relaxed_in": "r²SCAN+rVV10", "starting_structure": "a calculated one from the Open Quantum Materials Database"}, "ground_state": {"method": "r²SCAN+rVV10", "program": "dft", "energy_above_hull_meV_per_atom": 5, "magnetic_order": "none"}, "notes_on_the_results": {"notes": ["The second strongest line, at 526 cm⁻¹, is 95% as strong as the strongest, so a small error could make them change places.", "The Born charges, as means over directions and each element's atoms, are 3.36 for Y, 2.35 for P, −1.31 for Se and −1.55 for S. A line's dipole needn't follow from the mean Born charges, since their principal values run from 2.18 to 4.36 for Y, from 1.43 to 3.31 for P, from −1.97 to −0.48 for Se and from −2.34 to −0.79 for S."]}, "run_times": {"this_property": ["r²SCAN+rVV10 finite-difference Γ-point phonons with their ground state (12 atoms, 48 k-points): 2.9 min on 16 vCPUs (Intel Xeon).", "r²SCAN DFPT permittivity and Born charges with their ground state (12 atoms, 48 k-points, further k-points of its own for the field's response): 43 s on 16 vCPUs (Intel Xeon).", "Together these used 57 vCPU-minutes."]}}